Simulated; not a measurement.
{"formula": "VRu3", "space_group": "P6_3/mmc", "property": "orbital make-up of the electronic states", "method": {"name": "r²SCAN, with Löwdin's projections of the states", "program": "our DFT code", "known_error": "In our tests on 61 crystals, our DFT code and VASP agreed within 0.05 eV on a centre and 1 point on a share nine times in ten, but another choice of orbitals often changes a share by 10 to 60% of itself, and typically moves a centre by 0.1 eV, or by 0.3 for an early metal's d and 0.7 for a metal's p."}, "notes": ["Our DFT code projects the states on free atoms' orbitals, made orthogonal by Löwdin's method, and our own script averages over energy, so counts and shares are approximate.", "A shell's centre is the mean energy of the middle 80% of its filled states, over all its element's atoms, and its marks are the means around their 10% and 90% points. Its count includes its share of the bonds, so a formally empty shell has one too.", "Energies are from the Fermi level, and states are counted down to −12 eV, or −17 for V 3d. A shell may have gaps between its marks, so its centre is a mean and needn't be a level. Weight in a distant band can pull a mark far out, and the centre too.", "Densities of states are of both spins, and are converged to about 5%, except beside narrow peaks and in dips. Those at the Fermi level are averaged over about 0.1 eV, so beside a steep edge they take in its tail.", "The rest of the states lies in shells that aren't named, such as most elements' outer s, or in no orbital, as between the atoms. Most metals' empty p shells aren't projected on, so their neighbours' counts and shares take in part of that weight."], "caution": "The crystal's structure or ground state is in some doubt; see the notes after the results.", "values": {"filled_shells": {"V 3d": {"electrons_per_atom": 3.8, "centre_eV": -2.02, "lower_mark_eV": -4.8, "upper_mark_eV": -0.3}, "Ru 4d": {"electrons_per_atom": 7.2, "centre_eV": -2.93, "lower_mark_eV": -5.1, "upper_mark_eV": -0.7}}, "states_at_the_fermi_level_per_eV_per_atom": 1.25, "mean_states_per_eV_per_atom_in_ranges_from_the_fermi_level": {"−1.5 to 0 eV": 1.27, "−0.3 to 0 eV": 1.23, "0 to 0.3 eV": 1.11, "0 to 1.5 eV": 0.8}, "shares_at_the_fermi_level_percent": {"Ru 4d": 63, "V 3d": 28, "the rest": 9}, "states_at_the_fermi_level_per_eV_per_atom_of_its_element": {"V 3d": 1.43, "Ru 4d": 1.04}}, "structure": {"cell": {"a": 5.415, "c": 4.234}, "sites": [["V", "2c", "1/3", "2/3", 0.25], ["Ru", "6h", 0.8307, 0.6614, 0.25]], "relaxed_in": "r²SCAN", "starting_structure": "a calculated one from the Materials Project"}, "ground_state": {"method": "r²SCAN", "program": "our DFT code", "energy_above_hull_meV_per_atom": 71, "magnetic_order": "ferromagnetic"}, "notes_on_the_results": {"notes": ["Within 1.5 eV of the Fermi level the density of states, per eV and atom and averaged over about 0.1 eV, is highest (1.68) at −1.40 eV. It stays above half of that from −2.88 to +0.47 eV, which reaches beyond those 1.5 eV. Within 1.5 eV of the Fermi level it is lowest (0.54) at +0.90 eV.", "The remaining notes are on the crystal's structure and ground state.", "DFT often gives a metal weak moments that the real one lacks, so this one's may not be real."]}, "run_times": {"this_property": ["Our DFT code, r²SCAN single point with density of states (8 atoms, 576 k-points, 3,136-point k-mesh for the density of states, spin-polarised): 26 s on 16 vCPUs (AMD EPYC)."]}}